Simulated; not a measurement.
{"formula": "YNiCu2", "space_group": "Cmcm", "property": "electric field gradients and quadrupole couplings", "method": {"name": "r²SCAN", "program": "our DFT code", "known_error": "In our tests on 74 crystals, 83 quadrupole couplings of various elements lay typically 10% from the measured ones, and within 25% four times in five, though small ones can be far off."}, "notes": ["The gradients are for atoms at rest. Vzz is the tensor's principal value of largest size. A coupling is the size of eQVzz/h, for the isotope's tabulated quadrupole moment Q (Stone, IAEA, INDC(NDS)-0833, 2021).", "The gradient at Ni is less sure than the known error says. In our repeats of gradients over 0.3 × 10²¹ V/m² that passed our other checks, our DFT code's and VASP's sizes differed by over a quarter at 17 of 48 sites of Ni and 12 of 44 of Ir, against 4% of all others."], "caution": "Some of these results are doubtful; see the notes after them.", "values": {"sites": {"Y": {"Vzz_1e21_V_per_m2": 3.98, "asymmetry": 0.09}, "Ni": {"Vzz_1e21_V_per_m2": 5.2, "asymmetry": 0.26, "isotope": "61Ni", "quadrupole_coupling_size_MHz": 20.4, "highest_NQR_line_MHz": 10.3}, "Cu": {"Vzz_1e21_V_per_m2": -0.94, "asymmetry": 0.53, "Vzz_axis": "towards a neighbouring Cu", "isotope": "63Cu", "quadrupole_coupling_size_MHz": 5.02, "highest_NQR_line_MHz": 2.63}}}, "structure": {"cell": {"a": 3.99, "b": 9.236, "c": 6.714}, "sites": [["Y", "4c", 0, 0.073, 0.25], ["Ni", "4c", 0, 0.7858, 0.25], ["Cu", "8f", 0, 0.3584, 0.0605]], "relaxed_in": "r²SCAN", "starting_structure": "a calculated one from the Alexandria database"}, "ground_state": {"method": "r²SCAN", "program": "our DFT code", "energy_above_hull_meV_per_atom": 42, "magnetic_order": "none"}, "notes_on_the_results": {"notes": ["By Löwdin's projections, Cu's d orbitals hold 9.73 electrons, and dxy + dx²−y² − (dxz + dyz)/2 − dz² is +0.02, with z along the axis of Vzz. These counts move charge from anions to cations, so they compare only between sites with like neighbours, and to about 0.03 electron. A positive imbalance makes Vzz more positive, but uneven p orbitals, which aren't counted, often outweigh it.", "At Y and Ni, a coarser mesh of k-points may change the gradient by up to a quarter, or by 0.04 × 10²¹ V/m² where it is small."]}, "run_times": {"this_property": ["Our DFT code, r²SCAN single point with electric field gradients, 2 runs (8 atoms): 17 s (1,470 k-points) and 29 s (3,240 k-points) on 16 vCPUs (AMD EPYC).", "Our DFT code, r²SCAN single point (8 atoms, 800 k-points): 51 s on 4 vCPUs (AMD EPYC).", "Together these used 16 vCPU-minutes."]}}